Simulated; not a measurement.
{"formula": "Na2Ga2GeSe6", "space_group": "Fdd2", "property": "surface energy and band edges", "of": {"face": "(0 1 0)", "terminations": ["half a plane of Se, with Ge at 0.51 Å beneath it as cut", "half a plane of Se, with Na at 0.57 Å beneath it as cut"]}, "method": {"name": "r²SCAN+rVV10 on a slab", "program": "dft"}, "notes": ["The cut leaves half of one plane on each side, and a face that ends in a whole plane can have very different values.", "The cut breaks 8.0 Na–Se (2.91 to 3.72 Å), 3.0 Ge–Se (2.35 to 2.36 Å) and 1.0 Ga–Se (2.43 Å) bonds per nm², for the two new faces together.", "The slab's two sides differ, so its energy and stress are their means, and any pair of numbers is in the order of the terminations.", "The slab is bare and stoichiometric. A learned potential (PET-OMat) chose its cut and starting positions, from which r²SCAN+rVV10 relaxed it, with its middle held.", "The remaining notes are on the crystal's structure and ground state.", "The gap in r²SCAN+rVV10 is typically 20 to 30% too narrow, by our tests."], "caution": "Some of these results are doubtful; see the notes after them.", "structure": {"cell": {"a": 13.199, "b": 23.62, "c": 7.531}, "sites": [["Na", "16b", 0.084, 0.2042, 0], ["Ga", "16b", 0.1112, 0.1164, 0.538], ["Ge", "8a", 0, 0, 0.2481], ["Se", "16b", 0.0459, 0.4223, 0.5705], ["Se", "16b", 0.0621, 0.3594, 0.0773], ["Se", "16b", 0.1078, 0.2716, 0.6759]], "relaxed_in": "r²SCAN+rVV10", "starting_structure": "a calculated one from the Materials Cloud three-dimensional crystals database, as copied in the data set Massive Atomic Diversity", "slab": {"atoms": 88, "thickness_A": 23.6, "surface_cell": {"a": 7.6, "b": 13.08, "gamma": 89.4}}}, "values": {"mean_surface_energy_J_per_m2": null, "ionisation_energy_eV": null, "electron_affinity_eV": null}, "ground_state": {"method": "r²SCAN+rVV10", "program": "dft", "energy_above_hull_meV_per_atom": 0, "magnetic_order": "none"}, "notes_on_the_results": {"notes": ["More than 3.5 Å below the face, neighbouring atoms move 0.8 Å against each other as the slab relaxes, so it may no longer be a piece of this crystal. So its figures are unreliable, and none is given as a value."], "on_the_method": {"known_error": "None applies, since it gives no value."}}, "run_times": {"this_property": ["The learned potential PET-OMat, first guess at the structure, which DFT may not use (22 atoms): 8 s on 4 vCPUs (AMD EPYC).", "The learned potential PET-OMat, screening and relaxations of candidate slabs, 6 runs: from 69 s (at most 128 atoms, 1 face) to 7.4 min (at most 128 atoms, 13 faces) on 16 vCPUs, summing to 17 min.", "r²SCAN+rVV10 single point, 37 runs: from 20 s (22 atoms, 24 k-points) to 17 min (132 atoms, 20 k-points, cell with vacuum) on 16 vCPUs, summing to 2.4 h.", "r²SCAN+rVV10 single point, 4 runs (22 atoms): from 45 s (24 k-points) to 91 s (30 k-points) on 4 vCPUs (Intel Xeon), summing to 4.4 min.", "r²SCAN+rVV10 relaxation in a fixed cell, 8 runs (6 k-points, cell with vacuum): from 81 s (44 atoms, 8 steps) to 5.4 min (88 atoms, 8 steps) on 16 vCPUs (Intel Xeon), summing to 25 min.", "r²SCAN+rVV10 single point with band energies, 3 runs (6 k-points, bands at 17 k-points, cell with vacuum): from 2.9 min (66 atoms) to 7.9 min (88 atoms) on 16 vCPUs (Intel Xeon), summing to 16 min.", "r²SCAN+rVV10 single point with band energies, 2 runs (22 atoms, bands at 1 k-point): 35 s (12 k-points) and 38 s (15 k-points) on 4 vCPUs (Intel Xeon).", "HSE06 single point with band energies (22 atoms, 15 k-points, bands at 1 k-point): 60 s on 16 vCPUs (Intel Xeon).", "HSE06 single point (44 atoms, 2 k-points, cell with vacuum): 97 s on 16 vCPUs (Intel Xeon).", "Together these used 55 vCPU-hours.", "These runs were for 10 cuts of its faces together."]}}